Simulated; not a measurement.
{"formula": "YPd2GaSi", "space_group": "P4/nmm", "property": "plasma frequency and Fermi velocity", "method": {"name": "r²SCAN", "program": "The DFT code and BoltzTraP2 26.3.1", "known_error": "In our tests on 28 metals, its plasma frequencies missed the measured ones by 13% in the median and were mostly too high, most of all in the magnets Fe and FeSn, at 1.7 and 2.6 times the measured."}, "notes": ["BoltzTraP2 interpolated the bands from 720 irreducible k-points. The sums over the Fermi surface are at 300 K, without spin–orbit coupling. The plasma frequency is Drude's, unscreened. All electrons are taken to have one mean free path λ, which isn't calculated. Correlations that make electrons heavier are left out."], "structure": {"origin_choice": 2, "cell": {"a": 4.14, "c": 10.29}, "sites": [["Y", "2c", 0.25, 0.25, 0.2475], ["Pd", "2a", 0.75, 0.25, 0], ["Pd", "2c", 0.25, 0.25, 0.6438], ["Ga", "2b", 0.75, 0.25, 0.5], ["Si", "2c", 0.25, 0.25, 0.8714]], "relaxed_in": "r²SCAN", "starting_structure": "a calculated one from the Open Quantum Materials Database"}, "values": {"plasma_frequency_eV": 5.05, "rms_fermi_velocity_1e5_m_per_s": 5.87, "resistivity_times_mean_free_path_1e-16_ohm_m2": 11.9, "lowest_plasma_frequency_eV": 3.91, "highest_plasma_frequency_eV": 5.53, "resistivity_times_mean_free_path_along_best_axis_1e-16_ohm_m2": 9.77, "resistivity_times_mean_free_path_along_worst_axis_1e-16_ohm_m2": 21.0}, "ground_state": {"method": "r²SCAN", "program": "dft", "energy_above_hull_meV_per_atom": 0, "magnetic_order": "none"}, "notes_on_the_results": {"notes": ["The plasma frequency is 5.53 eV in the ab plane and 3.91 along c, with a root mean square of 5.05. On their own k-mesh, these sums have 0.50 states per eV and atom at the Fermi level.", "The resistivity times λ is 9.77 × 10⁻¹⁶ Ω m² in the ab plane and 21.0 along c, with a harmonic mean of 11.9."]}, "run_times": {"this_property": ["r²SCAN single point with band energies (10 atoms, 256 k-points, bands at 50 k-points): 21 s on 4 vCPUs (AMD EPYC).", "r²SCAN single point with band energies, 6 runs (10 atoms, 256 k-points): from 9 s (bands at 126 k-points) to 19 s (bands at 720 k-points) on 16 vCPUs (AMD EPYC), summing to 91 s.", "BoltzTraP2, band interpolation and Boltzmann transport, 4 runs (10 atoms, 8 bands): from 8 s (50 irreducible k-points) to 13 s (720 irreducible k-points) on 4 vCPUs (AMD EPYC), summing to 40 s.", "Together these used 28 vCPU-minutes."]}}